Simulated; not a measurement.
{"formula": "Ag2AlSbS4", "space_group": "P1", "property": "infrared spectrum", "method": {"name": "r²SCAN, from the harmonic vibrations at Γ and the Born charges", "program": "dft", "known_error": "In our tests of r²SCAN on 200 measured infrared and Raman lines of 41 crystals, half of the frequencies were within 1.6% and nine in ten within 7%, soft ones worst, but no intensity was compared with a measurement."}, "notes": ["By symmetry, the optical modes are 21A, seen in both Raman and infrared spectra.", "Only a few kinds of bond are examined in naming a mode's motion, so it may also stretch others.", "The lines are at their harmonic, transverse frequencies. Stability away from Γ wasn't calculated. Intensities are areas, averaged over directions and for a mole of the formula as it's written. A relative one has the largest as 100. Only the main shares of the kinetic energy are given.", "The values leave out spin–orbit coupling.", "The remaining notes are on the crystal's structure and ground state.", "r²SCAN puts Cu's and Ag's filled d levels too high, so such a compound's gap is typically 0.6 to 1.1 eV too narrow, and can close."], "caution": "The crystal's structure or ground state is in some doubt; see the notes after the results.", "structure": {"cell": {"a": 5.236, "b": 6.054, "c": 6.689, "alpha": 107.03, "beta": 114.08, "gamma": 91.05}, "sites": [["Ag", "1a", 0, 0, 0], ["Ag", "1a", 0.1955, 0.7366, 0.4715], ["Al", "1a", 0.7228, 0.2646, 0.52], ["Sb", "1a", 0.5446, 0.5144, 1.0092], ["S", "1a", 0.0645, 0.5931, 0.7588], ["S", "1a", 0.3604, 0.3904, 0.2597], ["S", "1a", 0.5554, 1.1181, 0.7234], ["S", "1a", 0.8178, 0.9659, 0.2942]], "relaxed_in": "r²SCAN", "starting_structure": "a calculated one from the Alexandria database"}, "values": {"infrared_active_lines": 21, "strongest_line_cm-1": 461, "its_intensity_km_per_mol": 807, "total_intensity_km_per_mol": 3608, "highest_polar_longitudinal_frequency_cm-1": 494, "lines": [{"frequency_cm-1": 38, "symmetry": "A", "relative_intensity": 0, "raman_active": true, "kinetic_energy": "Ag 86%"}, {"frequency_cm-1": 41, "symmetry": "A", "relative_intensity": 0, "raman_active": true, "kinetic_energy": "Ag 77%"}, {"frequency_cm-1": 55, "symmetry": "A", "relative_intensity": 0, "raman_active": true, "kinetic_energy": "Ag 78%, Sb 15%"}, {"frequency_cm-1": 63, "symmetry": "A", "relative_intensity": 0, "raman_active": true, "kinetic_energy": "Ag 59%, Sb 27%"}, {"frequency_cm-1": 78, "symmetry": "A", "relative_intensity": 1, "raman_active": true, "kinetic_energy": "Ag 45%, Sb 37%"}, {"frequency_cm-1": 83, "symmetry": "A", "relative_intensity": 1, "raman_active": true, "kinetic_energy": "Ag 51%, Sb 36%"}, {"frequency_cm-1": 129, "symmetry": "A", "relative_intensity": 52, "raman_active": true, "kinetic_energy": "S 51%, Sb 28%"}, {"frequency_cm-1": 149, "symmetry": "A", "relative_intensity": 44, "raman_active": true, "kinetic_energy": "S 52%, Sb 26%"}, {"frequency_cm-1": 156, "symmetry": "A", "relative_intensity": 15, "raman_active": true, "kinetic_energy": "S 51%, Al 19%, Ag 17%"}, {"frequency_cm-1": 192, "symmetry": "A", "relative_intensity": 6, "raman_active": true, "kinetic_energy": "S 83%", "motion": "bends AlS₄ groups"}, {"frequency_cm-1": 198, "symmetry": "A", "relative_intensity": 0, "raman_active": true, "kinetic_energy": "S 82%", "motion": "turns AlS₄ groups"}, {"frequency_cm-1": 208, "symmetry": "A", "relative_intensity": 8, "raman_active": true, "kinetic_energy": "S 86%", "motion": "stretches Ag–S"}, {"frequency_cm-1": 214, "symmetry": "A", "relative_intensity": 11, "raman_active": true, "kinetic_energy": "S 85%", "motion": "bends AlS₄ groups"}, {"frequency_cm-1": 241, "symmetry": "A", "relative_intensity": 13, "raman_active": true, "kinetic_energy": "S 86%", "motion": "bends AlS₄ groups"}, {"frequency_cm-1": 265, "symmetry": "A", "relative_intensity": 24, "raman_active": true, "kinetic_energy": "S 91%", "motion": "bends AlS₄ groups"}, {"frequency_cm-1": 274, "symmetry": "A", "relative_intensity": 29, "raman_active": true, "kinetic_energy": "S 86%", "motion": "bends AlS₄ groups"}, {"frequency_cm-1": 287, "symmetry": "A", "relative_intensity": 15, "raman_active": true, "kinetic_energy": "S 88%", "motion": "stretches Sb–S"}, {"frequency_cm-1": 329, "symmetry": "A", "relative_intensity": 20, "raman_active": true, "kinetic_energy": "S 88%", "motion": "stretches Al–S"}, {"frequency_cm-1": 367, "symmetry": "A", "relative_intensity": 53, "raman_active": true, "kinetic_energy": "Al 52%, S 48%", "motion": "stretches Al–S antisymmetrically"}, {"frequency_cm-1": 420, "symmetry": "A", "relative_intensity": 53, "raman_active": true, "kinetic_energy": "Al 58%, S 42%", "motion": "stretches Al–S antisymmetrically"}, {"frequency_cm-1": 461, "symmetry": "A", "relative_intensity": 100, "raman_active": true, "kinetic_energy": "Al 58%, S 41%", "motion": "stretches Al–S antisymmetrically"}]}, "ground_state": {"method": "r²SCAN", "program": "dft", "energy_above_hull_meV_per_atom": 92, "magnetic_order": "none"}, "notes_on_the_results": {"notes": ["The Born charges, as means over directions and each element's atoms, are 1.03 for Ag, 2.85 for Al, 3.81 for Sb and −2.18 for S. A line's dipole needn't follow from the mean Born charges, since their principal values run from 0.63 to 1.27 for Ag, from 2.33 to 3.61 for Al, from 2.70 to 5.80 for Sb and from −4.62 to −1.07 for S.", "The remaining notes are on the crystal's structure and ground state.", "The crystal's relaxation moved far from the starting structure."]}, "run_times": {"this_property": ["r²SCAN DFPT Γ-point phonons, permittivity and Born charges with their ground state (8 atoms, 96 k-points, further k-points of its own for the field's response): 95 s on 16 vCPUs (Intel Xeon)."]}}